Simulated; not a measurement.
{"formula": "Sr3Al2O6", "space_group": "I4/mmm", "property": "Seebeck coefficient against doping and temperature", "of": {"carriers": "holes"}, "method": {"name": "Boltzmann equation at a constant relaxation time, on HSE06's bands with spin–orbit coupling, as our own script fitted them to its levels and r²SCAN's", "program": "The DFT code and BoltzTraP2 26.3.1", "known_error": "In our only tests with gaps over 1 eV in r²SCAN, on three oxides and TiCoSb, whose gaps reach 2.2 eV, it fell short of all 14 measured coefficients, typically by a third. Our checks add no k-points between the lines that a note describes, so a value can occasionally be off by several times what they show, above all where many bands cross near an edge, as in a supercell."}, "notes": ["Each mass is that of one parabolic band with as many holes and the same conductivity or Seebeck coefficient.", "While one sign of carrier conducts, the coefficient depends on how the relaxation time changes with energy, and not on its length. The second set of values has scattering in proportion to the density of states, which in doped crystals missed measurements by more, nearly always falling short, and sometimes had the wrong sign.", "The highest power factor is sought among the dopings of 10¹⁷ to 10²¹ per cm³ that give the coefficient the carriers' own sign, and leave the Fermi level within 0.5 eV of the gap.", "Doping only moves the Fermi level in the static crystal's bands, which is crude at 10²¹ per cm³. Phonon drag and polarons are left out, and whether the crystal can be so doped or so heated isn't calculated.", "The remaining notes are on the crystal's structure and ground state.", "The gap in r²SCAN is typically 20 to 30% too narrow, by our tests."], "caution": "Some of these results are doubtful; see the notes after them.", "values": {"net_doping_per_cm3": [1e+18, 1e+19, 1e+20, 1e+21], "seebeck_coefficient_microvolt_per_K": {"300 K": [551, 353, 161, 48], "600 K": [638, 440, 246, 90], "900 K": [692, 494, 299, 126]}, "seebeck_coefficient_with_scattering_by_density_of_states_microvolt_per_K": {"300 K": [533, 334, 134, 30], "600 K": [590, 392, 195, 55], "900 K": [638, 439, 244, 82]}, "seebeck_coefficient_by_axis_microvolt_per_K": {"a": {"300 K": [551, 353, 161, 48], "600 K": [638, 440, 246, 90], "900 K": [692, 494, 299, 126]}, "c": {"300 K": [null, null, null, null], "600 K": [null, null, null, null], "900 K": [null, null, null, null]}}, "conductivity_over_relaxation_time_1e18_per_ohm_m_s": {"300 K": [0.026, 0.26, 2.5, 20], "600 K": [0.023, 0.23, 2.3, 19], "900 K": [0.021, 0.21, 2.1, 18]}, "conductivity_over_relaxation_time_by_axis_1e18_per_ohm_m_s": {"a": {"300 K": [0.038, 0.38, 3.8, 30], "600 K": [0.035, 0.35, 3.4, 28], "900 K": [0.032, 0.32, 3.1, 27]}, "c": {"300 K": [null, null, null, null], "600 K": [null, null, null, null], "900 K": [null, null, null, null]}}, "fermi_level_below_the_valence_band_top_eV": {"300 K": [-0.11, -0.05, 0.02, 0.19], "600 K": [-0.27, -0.15, -0.02, 0.18], "900 K": [-0.45, -0.27, -0.08, 0.16]}, "conductivity_mass_in_electron_masses": {"300 K": [1.1, 1.1, 1.1, 1.4], "600 K": [1.2, 1.2, 1.2, 1.5], "900 K": [1.3, 1.3, 1.4, 1.6]}, "seebeck_mass_in_electron_masses": {"300 K": [1.6, 1.5, 1.5, 1.6], "600 K": [1.5, 1.5, 1.5, 1.6], "900 K": [1.6, 1.6, 1.6, 1.6]}, "highest_power_factor_over_relaxation_time_1e10_W_per_m_K2_s": {"300 K": 6.5, "600 K": 18, "900 K": 29}, "doping_at_that_power_factor_per_cm3": {"300 K": 1e+20, "600 K": 4e+20, "900 K": 7e+20}, "seebeck_coefficient_at_that_power_factor_microvolt_per_K": {"300 K": 147, "600 K": 142, "900 K": 151}, "gap_of_these_bands_eV": 3.65}, "structure": {"cell": {"a": 3.75, "c": 20.174}, "sites": [["Sr", "2a", 0, 0, 0], ["Sr", "4e", 0, 0, 0.1826], ["Al", "4e", 0, 0, 0.396], ["O", "4e", 0, 0, 0.307], ["O", "8g", 0, 0.5, 0.0858]], "relaxed_in": "r²SCAN", "starting_structure": "a calculated one from the Alexandria database"}, "ground_state": {"method": "r²SCAN", "program": "dft", "energy_above_hull_meV_per_atom": 43, "magnetic_order": "none"}, "notes_on_the_results": {"notes": ["The bands are r²SCAN's, corrected by a fit to HSE06's own levels at 44 k-points. Near the edges the fit misses a point that is left out of it by about 1 meV, on average.", "The bands have a gap of 3.65 eV, against a gap of 2.64 eV in r²SCAN with spin–orbit coupling.", "Within 0.3 eV of their top, the valence bands have maxima at the zone-boundary point k = (0.5, 0.5, 0) (one valley) and at the zone-boundary point k = (0.5, 0.5, 0.5) (one valley, 0.11 eV lower). Here k is in the reciprocal axes of the conventional cell. Valleys with a barrier of under 15 meV between them count as one. Where two bands cross, the interpolation can make the crossing look like a valley.", "The sums count the calculated bands' states within 1.2 eV of the band edges, with BoltzTraP2's limit on the Fermi function's argument (fd._FD_XMAX) set to 60. For the second set, our script finds the mean squared velocity at each energy in bins of 0.005 meV, on up to eight randomly shifted k-meshes.", "BoltzTraP2 interpolated the bands from 394 k-points that symmetry leaves distinct, and misses further points near the edges by about 1 meV. The crystal's lattice planes lie up to 10.1 Å apart, so each k-point near a band edge was put on a line of 16 across the zone, at right angles to those planes. As a check, the sums were repeated with lines of half as many, and with a Fourier series that is smoother from one line to the next, each time with other random shifts. That changes the given tables of Seebeck coefficients and conductivities by 4% or less, with a coefficient's size taken as at least 86 μV/K and at most 500. Any that it changes by over 5%, or doesn't give, is null, as is an axis's coefficient wherever its conductivity is. So is any mass or power factor that rests on one, or itself changes by over 10%, or whose best doping isn't settled. The values along an axis are null wherever it conducts under 2% as well as the best, since the fit's errors of a few meV can exceed the bands' own dispersion along it.", "The values without an axis are for grains of all orientations side by side. It can conduct under 5% as well along c as it does at best, so the coefficient there is of little use."]}, "run_times": {"this_property": ["r²SCAN+SOC single point with band energies, 3 runs (11 atoms, 72 k-points): from 10 s (bands at 35 k-points) to 12 s (bands at 80 k-points) on 16 vCPUs (AMD EPYC), summing to 33 s.", "r²SCAN+SOC single point with band energies, 2 runs (11 atoms, 72 k-points): 8 s (bands at 4 k-points) and 11 s (bands at 10 k-points) on 4 vCPUs (AMD EPYC).", "Gaussian-process model of a hybrid's correction to the bands, 3 runs: 1 to 2 s each on 4 vCPUs (AMD EPYC), summing to 4 s.", "HSE06+SOC single point with band energies, 2 runs (11 atoms, 49 k-points, light settings): 46 s (bands at 15 k-points) and 60 s (bands at 19 k-points) on 16 vCPUs (AMD EPYC).", "r²SCAN+SOC single point with band energies, 2 runs (11 atoms, 72 k-points): 54 s (bands at 136 k-points) and 64 s (bands at 137 k-points) on 16 vCPUs (Intel Xeon).", "BoltzTraP2, band interpolation and Boltzmann transport, 3 runs (11 atoms, 5 bands): from 12 s (394 irreducible k-points) to 16 s (219 irreducible k-points) on 4 vCPUs, summing to 42 s.", "BoltzTraP2, band interpolation and search for valleys (11 atoms, 5 bands, 127 irreducible k-points): 4 s on 4 vCPUs (AMD EPYC).", "Together these used 73 vCPU-minutes."]}}